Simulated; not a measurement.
{"material": "amorphous Sc₂O₃ on Si", "family": "amorphous oxides melted in DFT on cubic channels", "design": {"channel": "Si", "host": "Sc", "guest": null, "share": 0.4, "nitrogen": 0}, "what": "one periodic stack of amorphous Sc₂O₃ and Si(001), with two interfaces", "formula": "Sc46O85Si88", "method": "A stack is periodic, with two abrupt interfaces on Si(001), and has no native oxide, interlayer, hydrogen or fixed charge. The insulator has just enough extra anions to take the electrons of the faces' cut bonds. The insulator was first melted and quenched between the faces by the learned potential PET-MAD. It was melted again by Langevin dynamics in r²SCAN (420 eV, Γ point, steps of 3 fs, every mass set to 25 u), for 3.6 ps at 4500 K, and cooled over 8.1 ps. The channel was held as the potential had left it, and its outer three planes were freed below 1100 K. Then r²SCAN relaxed it for up to about eight steps at one k-point, with the channel's inner planes held, and lined up the two sides by the potentials at their atoms. The insulator's edges are medians over 6 cells of the glass alone, which PET-MAD quenched and r²SCAN relaxed. They are from PBE0 with 1/ε∞ of exact exchange, in one snapshot of PET-MAD's zero-point and 300 K vibrations. The channel's edges are HSE06's at r²SCAN's lattice, with the valence edge raised as spin–orbit coupling raises r²SCAN's. The code is our DFT code, but for the channel's lattice and spin–orbit shift and the glass's ε∞, which are VASP's.", "check_against_measurements": {"summary": "This method failed its check, on eight pairs whose measured values were already known, all by internal photoemission in one group. The insulator's conduction edge over the channel's valence edge was 0.46 eV off about its mean miss (root mean square), where 0.35 was asked. The same stacks gave about 0.6 without the DFT melt, and one value for every pair would give 0.22. The edge lay 0.4 eV too low on silicon, on average, with ZrO₂'s 0.9 eV too low, and 0.4 eV too high on Ge and GaAs. Barriers for holes weren't scored. The channel's gap, which the barrier for electrons subtracts, is unchecked, as are the density, the permittivity and the bonds.", "properties": {}}, "caveats": ["The channel's faces keep much of the shape that the potential gave them. In trials, about three quarters of silicon's bonds to the insulator outlasted the DFT melt, and a third of Ge's and GaAs's. A silica-rich glass may melt only in part, as half or more of a silica layer's bonds outlasted it too.", "A stack has a gap if r²SCAN gives it over 0.3 eV at its one k-point. The others are averaged in, and the mean is unsound if they are the majority.", "By our own rule, a cell is partly crystallised if its cations' strongest Bragg peak is over half a perfect crystal's. Glassy ones have 0.15 to 0.4 of it, and some lie between.", "The hybrid's gaps of these glasses can miss those of real films by about 2 eV either way. Silica's is 9.9 eV against a measured 8.9 (Afanas'ev and Stesmans, 2000)."], "against_photoemission": "In this design's mean, the insulator's conduction edge over the channel's valence edge is 0.57 eV below one group's measured value, and the barrier for holes is 0.70 eV above what follows from that group's gap of the insulator. Without the DFT melt, the insulator's conduction edge over the channel's valence edge is 0.62 eV below one group's measured value, and the barrier for holes is 0.74 eV above what follows from that group's gap of the insulator.", "this_stack": {"electron_barrier_ev": 1.389, "hole_barrier_ev": 3.271, "r2scan_gap_at_one_k_point_ev": 1.183}, "mean_of_all_stacks": {"electron_barrier_ev": 1.412, "hole_barrier_ev": 3.248, "percent_with_a_gap": 100.0}, "partly_crystallised": false, "strongest_bragg_peak_of_the_cations": 0.23, "mean_atom_of_the_channel_faces": {"bonds_to_insulator_anions": 2.0, "bonds_to_insulator_cations": 0.062, "bonds_along_the_face": 0.0, "share_with_under_four_bonds": 0.0}, "largest_force_left_ev_angstrom": 0.076, "without_the_dft_melt": {"electron_barrier_ev": 1.215, "hole_barrier_ev": 3.445}, "share_of_face_bonds_that_outlasted_the_dft_melt": 0.78, "share_of_insulator_bonds_that_outlasted_it": 0.15, "oxygen_oxygen_bonds": 0, "structure_from_learned_potential": {"lattice_angstrom": [[10.88, 0.0, 0.0], [0.0, 10.88, 0.0], [0.0, 0.0, 29.781]], "sites_fractional": [["Si", 0.0324, 0.0176, 0.466], ["Si", 0.222, 0.2458, 0.4615], ["Si", 0.9781, 0.4935, 0.4551], ["Si", 0.272, 0.7796, 0.4543], ["Si", 0.4874, 0.9735, 0.4576], ["Si", 0.7688, 0.2851, 0.4641], ["Si", 0.5292, 0.5378, 0.4643], ["Si", 0.7456, 0.734, 0.4482], ["Si", 0.1205, 0.378, 0.4114], ["Si", 0.3767, 0.1323, 0.4182], ["Si", 0.1268, 0.8852, 0.4115], ["Si", 0.3813, 0.6285, 0.414], ["Si", 0.625, 0.3839, 0.4163], ["Si", 0.8751, 0.1258, 0.4209], ["Si", 0.6247, 0.875, 0.4085], ["Si", 0.8772, 0.6217, 0.4046], ["Si", 0.9958, 0.2469, 0.3677], ["Si", 0.2551, 0.0089, 0.3669], ["Si", 0.0051, 0.7554, 0.3651], ["Si", 0.2527, 0.502, 0.3675], ["Si", 0.501, 0.2534, 0.3694], ["Si", 0.7549, 0.0058, 0.3681], ["Si", 0.4998, 0.7489, 0.3644], ["Si", 0.7464, 0.4956, 0.3642], ["Si", 0.125, 0.125, 0.3197], ["Si", 0.375, 0.375, 0.3197], ["Si", 0.125, 0.625, 0.3197], ["Si", 0.375, 0.875, 0.3197], ["Si", 0.625, 0.125, 0.3197], ["Si", 0.875, 0.375, 0.3197], ["Si", 0.625, 0.625, 0.3197], ["Si", 0.875, 0.875, 0.3197], ["Si", 0.0, 0.0, 0.274], ["Si", 0.25, 0.25, 0.274], ["Si", 0.0, 0.5, 0.274], ["Si", 0.25, 0.75, 0.274], ["Si", 0.5, 0.0, 0.274], ["Si", 0.75, 0.25, 0.274], ["Si", 0.5, 0.5, 0.274], ["Si", 0.75, 0.75, 0.274], ["Si", 0.125, 0.375, 0.2283], ["Si", 0.375, 0.125, 0.2283], ["Si", 0.125, 0.875, 0.2283], ["Si", 0.375, 0.625, 0.2283], ["Si", 0.625, 0.375, 0.2283], ["Si", 0.875, 0.125, 0.2283], ["Si", 0.625, 0.875, 0.2283], ["Si", 0.875, 0.625, 0.2283], ["Si", 0.0, 0.25, 0.1827], ["Si", 0.25, 0.0, 0.1827], ["Si", 0.0, 0.75, 0.1827], ["Si", 0.25, 0.5, 0.1827], ["Si", 0.5, 0.25, 0.1827], ["Si", 0.75, 0.0, 0.1827], ["Si", 0.5, 0.75, 0.1827], ["Si", 0.75, 0.5, 0.1827], ["Si", 0.125, 0.125, 0.137], ["Si", 0.375, 0.375, 0.137], ["Si", 0.125, 0.625, 0.137], ["Si", 0.375, 0.875, 0.137], ["Si", 0.625, 0.125, 0.137], ["Si", 0.875, 0.375, 0.137], ["Si", 0.625, 0.625, 0.137], ["Si", 0.875, 0.875, 0.137], ["Si", 0.9998, 0.9979, 0.0897], ["Si", 0.2533, 0.2488, 0.0894], ["Si", 0.0001, 0.5009, 0.0903], ["Si", 0.2504, 0.7525, 0.0894], ["Si", 0.4953, 0.001, 0.0904], ["Si", 0.7515, 0.2527, 0.0907], ["Si", 0.5017, 0.4973, 0.0902], ["Si", 0.756, 0.7519, 0.091], ["Si", 0.126, 0.3752, 0.0446], ["Si", 0.3749, 0.1234, 0.0405], ["Si", 0.1253, 0.8769, 0.0412], ["Si", 0.3817, 0.6283, 0.0448], ["Si", 0.6284, 0.3743, 0.0428], ["Si", 0.8805, 0.1322, 0.0449], ["Si", 0.6276, 0.8782, 0.0475], ["Si", 0.8891, 0.6363, 0.0432], ["Si", 0.0207, 0.2383, 0.9958], ["Si", 0.2229, 0.0216, 0.9938], ["Si", 0.0409, 0.7288, 0.9892], ["Si", 0.2441, 0.5113, 0.0014], ["Si", 0.5258, 0.2256, 0.9953], ["Si", 0.735, 0.0218, 0.0038], ["Si", 0.5299, 0.7359, 0.9997], ["Si", 0.739, 0.5306, 0.0037], ["O", 0.3858, 0.9943, 0.6815], ["O", 0.6788, 0.6113, 0.6544], ["O", 0.527, 0.7857, 0.6931], ["O", 0.6405, 0.6445, 0.4761], ["O", 0.4594, 0.4422, 0.6098], ["O", 0.7129, 0.5568, 0.5692], ["Sc", 0.379, 0.3749, 0.5521], ["O", 0.9371, 0.7012, 0.6692], ["O", 0.6309, 0.9522, 0.8647], ["O", 0.4939, 0.7909, 0.9514], ["Sc", 0.0592, 0.2653, 0.7488], ["O", 0.1834, 0.6781, 0.6883], ["O", 0.4487, 0.2076, 0.5572], ["O", 0.4694, 0.4952, 0.5116], ["O", 0.4897, 0.5135, 0.7838], ["O", 0.0115, 0.7661, 0.9373], ["O", 0.8356, 0.7779, 0.4893], ["Sc", 0.0428, 0.2168, 0.8916], ["O", 0.5631, 0.0392, 0.6129], ["Sc", 0.0742, 0.4074, 0.5473], ["O", 0.5997, 0.9462, 0.774], ["O", 0.6651, 0.1814, 0.7993], ["O", 0.0238, 0.9649, 0.6274], ["O", 0.3542, 0.2394, 0.6506], ["Sc", 0.3779, 0.3337, 0.8975], ["O", 0.1554, 0.6251, 0.9788], ["O", 0.0568, 0.89, 0.7161], ["Sc", 0.7858, 0.9904, 0.8973], ["O", 0.3225, 0.7418, 0.8771], ["Sc", 0.9896, 0.7296, 0.8713], ["O", 0.9057, 0.4637, 0.6793], ["Sc", 0.7897, 0.2805, 0.8354], ["O", 0.4277, 0.5277, 0.6917], ["O", 0.7984, 0.959, 0.9608], ["Sc", 0.3294, 0.1467, 0.7124], ["Sc", 0.3275, 0.4496, 0.7439], ["O", 0.652, 0.4207, 0.7076], ["O", 0.2151, 0.4282, 0.594], ["O", 0.8628, 0.8638, 0.8604], ["O", 0.7391, 0.6963, 0.759], ["Sc", 0.594, 0.6154, 0.712], ["O", 0.5697, 0.7053, 0.8424], ["Sc", 0.513, 0.0703, 0.8233], ["O", 0.4713, 0.2683, 0.9481], ["O", 0.9891, 0.6794, 0.7586], ["O", 0.3851, 0.6838, 0.6103], ["Sc", 0.7421, 0.0701, 0.7462], ["O", 0.9857, 0.2467, 0.5456], ["Sc", 0.7237, 0.0921, 0.64], ["Sc", 0.5628, 0.5965, 0.6033], ["Sc", 0.1713, 0.2855, 0.6406], ["O", 0.222, 0.3208, 0.7814], ["O", 0.0162, 0.9559, 0.5166], ["Sc", 0.0422, 0.5513, 0.7073], ["O", 0.3393, 0.7891, 0.7714], ["O", 0.1998, 0.3076, 0.8715], ["Sc", 0.711, 0.8318, 0.8118], ["O", 0.4336, 0.2995, 0.7289], ["Sc", 0.879, 0.8101, 0.7229], ["O", 0.2585, 0.9498, 0.9486], ["Sc", 0.2987, 0.7729, 0.5602], ["Sc", 0.826, 0.2977, 0.5747], ["Sc", 0.0151, 0.7491, 0.5288], ["Sc", 0.9895, 0.0577, 0.6831], ["Sc", 0.2585, 0.5948, 0.91], ["O", 0.2954, 0.4561, 0.9537], ["O", 0.4283, 0.2263, 0.8454], ["Sc", 0.0785, 0.7975, 0.6461], ["O", 0.2035, 0.7395, 0.5007], ["Sc", 0.4477, 0.9015, 0.7362], ["O", 0.1035, 0.5702, 0.8769], ["Sc", 0.6143, 0.1192, 0.5481], ["Sc", 0.3798, 0.6535, 0.8155], ["Sc", 0.1247, 0.4435, 0.8247], ["Sc", 0.4888, 0.8655, 0.6303], ["Sc", 0.2962, 0.5531, 0.6457], ["O", 0.8567, 0.6048, 0.8513], ["O", 0.9746, 0.295, 0.9477], ["O", 0.4082, 0.5071, 0.8719], ["O", 0.1793, 0.1502, 0.5957], ["Sc", 0.8059, 0.315, 0.684], ["O", 0.1337, 0.1275, 0.4733], ["O", 0.1865, 0.4298, 0.6918], ["O", 0.9599, 0.3528, 0.8537], ["O", 0.1013, 0.8371, 0.8304], ["Sc", 0.2535, 0.1679, 0.8212], ["O", 0.2383, 0.3288, 0.5071], ["Sc", 0.2305, 0.9154, 0.8839], ["O", 0.3484, 0.9235, 0.5883], ["O", 0.9174, 0.1972, 0.6423], ["Sc", 0.8471, 0.5831, 0.6223], ["O", 0.5938, 0.7793, 0.5826], ["O", 0.0015, 0.4412, 0.7692], ["O", 0.2299, 0.573, 0.7873], ["O", 0.1432, 0.1718, 0.6974], ["O", 0.8763, 0.3905, 0.4717], ["O", 0.6899, 0.2892, 0.6264], ["O", 0.634, 0.1226, 0.9846], ["O", 0.1353, 0.7389, 0.5847], ["Sc", 0.8736, 0.4654, 0.9009], ["O", 0.8902, 0.7265, 0.5763], ["Sc", 0.9921, 0.9919, 0.8219], ["O", 0.3818, 0.872, 0.4747], ["Sc", 0.494, 0.8327, 0.8881], ["O", 0.8141, 0.5011, 0.9589], ["O", 0.3893, 0.9725, 0.8619], ["O", 0.9367, 0.4458, 0.5888], ["O", 0.7155, 0.26, 0.5148], ["O", 0.8102, 0.9763, 0.6889], ["Sc", 0.1573, 0.767, 0.7561], ["Sc", 0.5983, 0.5148, 0.8433], ["Sc", 0.8568, 0.56, 0.7856], ["O", 0.8499, 0.9337, 0.7779], ["O", 0.6511, 0.1803, 0.7032], ["O", 0.8821, 0.1225, 0.8649], ["O", 0.5695, 0.0109, 0.5001], ["O", 0.7227, 0.4297, 0.7966], ["O", 0.3704, 0.0703, 0.774], ["O", 0.8875, 0.1997, 0.7342], ["Sc", 0.7302, 0.7224, 0.544], ["O", 0.0272, 0.5547, 0.5023], ["O", 0.1227, 0.1326, 0.9788], ["Sc", 0.0061, 0.081, 0.5742], ["O", 0.7127, 0.3913, 0.8804], ["Sc", 0.5942, 0.3253, 0.7592], ["O", 0.7913, 0.0968, 0.5763], ["Sc", 0.5221, 0.3409, 0.6622], ["Sc", 0.3601, 0.1015, 0.6031], ["O", 0.1326, 0.0649, 0.8694], ["O", 0.6286, 0.6257, 0.9901], ["O", 0.0832, 0.1232, 0.7891]]}, "structure_after_r2scan_melt": {"lattice_angstrom": [[10.88, 0.0, 0.0], [0.0, 10.88, 0.0], [0.0, 0.0, 29.781]], "sites_fractional": [["Si", 0.0243, 0.027, 0.4552], ["Si", 0.2223, 0.2429, 0.4683], ["Si", 0.9729, 0.4894, 0.4555], ["Si", 0.2829, 0.7656, 0.4657], ["Si", 0.4848, 0.985, 0.4569], ["Si", 0.7841, 0.2697, 0.4547], ["Si", 0.5366, 0.534, 0.4662], ["Si", 0.7413, 0.7426, 0.4536], ["Si", 0.1258, 0.3803, 0.4152], ["Si", 0.3659, 0.1327, 0.4177], ["Si", 0.1331, 0.8678, 0.4172], ["Si", 0.3855, 0.6267, 0.4163], ["Si", 0.6267, 0.3806, 0.4172], ["Si", 0.8848, 0.1286, 0.4087], ["Si", 0.6256, 0.8776, 0.4106], ["Si", 0.8704, 0.6251, 0.4076], ["Si", 0.0089, 0.257, 0.3651], ["Si", 0.2508, 0.9991, 0.3687], ["Si", 0.0039, 0.7545, 0.3665], ["Si", 0.2536, 0.5043, 0.3696], ["Si", 0.4983, 0.2513, 0.369], ["Si", 0.7529, 0.0027, 0.366], ["Si", 0.5025, 0.751, 0.3647], ["Si", 0.7462, 0.4963, 0.3654], ["Si", 0.125, 0.125, 0.3197], ["Si", 0.375, 0.375, 0.3197], ["Si", 0.125, 0.625, 0.3197], ["Si", 0.375, 0.875, 0.3197], ["Si", 0.625, 0.125, 0.3197], ["Si", 0.875, 0.375, 0.3197], ["Si", 0.625, 0.625, 0.3197], ["Si", 0.875, 0.875, 0.3197], ["Si", 0.0, 0.0, 0.274], ["Si", 0.25, 0.25, 0.274], ["Si", 0.0, 0.5, 0.274], ["Si", 0.25, 0.75, 0.274], ["Si", 0.5, 0.0, 0.274], ["Si", 0.75, 0.25, 0.274], ["Si", 0.5, 0.5, 0.274], ["Si", 0.75, 0.75, 0.274], ["Si", 0.125, 0.375, 0.2283], ["Si", 0.375, 0.125, 0.2283], ["Si", 0.125, 0.875, 0.2283], ["Si", 0.375, 0.625, 0.2283], ["Si", 0.625, 0.375, 0.2283], ["Si", 0.875, 0.125, 0.2283], ["Si", 0.625, 0.875, 0.2283], ["Si", 0.875, 0.625, 0.2283], ["Si", 0.0, 0.25, 0.1827], ["Si", 0.25, 0.0, 0.1827], ["Si", 0.0, 0.75, 0.1827], ["Si", 0.25, 0.5, 0.1827], ["Si", 0.5, 0.25, 0.1827], ["Si", 0.75, 0.0, 0.1827], ["Si", 0.5, 0.75, 0.1827], ["Si", 0.75, 0.5, 0.1827], ["Si", 0.125, 0.125, 0.137], ["Si", 0.375, 0.375, 0.137], ["Si", 0.125, 0.625, 0.137], ["Si", 0.375, 0.875, 0.137], ["Si", 0.625, 0.125, 0.137], ["Si", 0.875, 0.375, 0.137], ["Si", 0.625, 0.625, 0.137], ["Si", 0.875, 0.875, 0.137], ["Si", 0.0034, 0.992, 0.0883], ["Si", 0.2529, 0.2486, 0.0902], ["Si", 0.992, 0.5007, 0.0907], ["Si", 0.2508, 0.751, 0.0887], ["Si", 0.4941, 0.0038, 0.0896], ["Si", 0.7518, 0.2493, 0.0891], ["Si", 0.5003, 0.4942, 0.0905], ["Si", 0.7427, 0.7572, 0.0937], ["Si", 0.1116, 0.3689, 0.0474], ["Si", 0.375, 0.1252, 0.0383], ["Si", 0.1372, 0.8726, 0.0362], ["Si", 0.3714, 0.6185, 0.0447], ["Si", 0.6164, 0.3669, 0.0413], ["Si", 0.8738, 0.1161, 0.0434], ["Si", 0.6217, 0.8769, 0.0469], ["Si", 0.8522, 0.6259, 0.0472], ["Si", 0.0129, 0.2247, 0.9984], ["Si", 0.2338, 0.0271, 0.9902], ["Si", 0.0433, 0.7337, 0.9827], ["Si", 0.2243, 0.5048, 0.0038], ["Si", 0.5304, 0.2179, 0.9926], ["Si", 0.7344, 0.0062, 0.9982], ["Si", 0.5122, 0.7326, 0.0031], ["Si", 0.7186, 0.5244, 0.0003], ["O", 0.2506, 0.4314, 0.7901], ["O", 0.2101, 0.1867, 0.798], ["O", 0.7544, 0.7543, 0.6569], ["O", 0.4958, 0.509, 0.5192], ["O", 0.8021, 0.0275, 0.7596], ["O", 0.8712, 0.9567, 0.6787], ["Sc", 0.7474, 0.3364, 0.6752], ["O", 0.1589, 0.491, 0.8713], ["O", 0.4761, 0.8338, 0.8678], ["O", 0.4651, 0.7957, 0.957], ["Sc", 0.2141, 0.071, 0.6395], ["O", 0.3915, 0.4542, 0.5947], ["O", 0.2052, 0.6737, 0.8152], ["O", 0.4577, 0.8059, 0.571], ["O", 0.2605, 0.3602, 0.6593], ["O", 0.9119, 0.709, 0.0062], ["O", 0.0222, 0.985, 0.6114], ["Sc", 0.9208, 0.1916, 0.8797], ["O", 0.5482, 0.0127, 0.5977], ["Sc", 0.0705, 0.0852, 0.5571], ["O", 0.6453, 0.0582, 0.8355], ["O", 0.0336, 0.3325, 0.7366], ["O", 0.5885, 0.2449, 0.5751], ["O", 0.8521, 0.7837, 0.7541], ["Sc", 0.1255, 0.3423, 0.8298], ["O", 0.1164, 0.5977, 0.978], ["O", 0.3719, 0.8618, 0.7652], ["Sc", 0.8679, 0.8525, 0.9024], ["O", 0.3731, 0.3663, 0.8599], ["Sc", 0.0341, 0.6192, 0.8461], ["O", 0.7314, 0.3153, 0.7448], ["Sc", 0.073, 0.4304, 0.9263], ["O", 0.1244, 0.2116, 0.6027], ["O", 0.792, 0.9399, 0.9544], ["Sc", 0.2056, 0.8475, 0.7917], ["Sc", 0.414, 0.4435, 0.6834], ["O", 0.9588, 0.7392, 0.5673], ["O", 0.2531, 0.6961, 0.5132], ["O", 0.62, 0.8046, 0.7784], ["O", 0.5663, 0.6257, 0.6095], ["Sc", 0.0847, 0.3731, 0.6737], ["O", 0.4743, 0.584, 0.796], ["Sc", 0.2433, 0.0887, 0.8737], ["O", 0.4942, 0.2639, 0.9421], ["O", 0.2367, 0.6629, 0.6026], ["O", 0.7587, 0.45, 0.6087], ["Sc", 0.8812, 0.4061, 0.7691], ["O", 0.8798, 0.1711, 0.5765], ["Sc", 0.5466, 0.1728, 0.6369], ["Sc", 0.6892, 0.5859, 0.6576], ["Sc", 0.2345, 0.3557, 0.5844], ["O", 0.3316, 0.6201, 0.7094], ["O", 0.2518, 0.2945, 0.5177], ["Sc", 0.2004, 0.7063, 0.6659], ["O", 0.749, 0.5168, 0.8077], ["O", 0.3729, 0.6262, 0.9001], ["Sc", 0.7565, 0.455, 0.8903], ["O", 0.0643, 0.9725, 0.7712], ["Sc", 0.7294, 0.8903, 0.7187], ["O", 0.1128, 0.226, 0.8826], ["Sc", 0.6799, 0.1024, 0.5488], ["Sc", 0.9475, 0.6503, 0.7177], ["Sc", 0.3964, 0.6333, 0.5665], ["Sc", 0.5066, 0.9448, 0.8145], ["Sc", 0.4194, 0.4287, 0.9193], ["O", 0.2609, 0.4257, 0.9588], ["O", 0.3824, 0.1095, 0.6641], ["Sc", 0.9016, 0.8363, 0.6224], ["O", 0.7549, 0.896, 0.5744], ["Sc", 0.5627, 0.6908, 0.9074], ["O", 0.5717, 0.2879, 0.8121], ["Sc", 0.9094, 0.3565, 0.5865], ["Sc", 0.4822, 0.7036, 0.7427], ["Sc", 0.1851, 0.5732, 0.7537], ["Sc", 0.3798, 0.2759, 0.7985], ["Sc", 0.5991, 0.8284, 0.6135], ["O", 0.7216, 0.7383, 0.8788], ["O", 0.9697, 0.2866, 0.9503], ["O", 0.5334, 0.052, 0.7512], ["O", 0.6426, 0.6396, 0.4742], ["Sc", 0.9077, 0.1154, 0.6431], ["O", 0.1188, 0.1306, 0.4794], ["O", 0.4456, 0.3582, 0.7411], ["O", 0.9085, 0.013, 0.8646], ["O", 0.9391, 0.4839, 0.8806], ["Sc", 0.4108, 0.9689, 0.7078], ["O", 0.5407, 0.8533, 0.6852], ["Sc", 0.3323, 0.8215, 0.9048], ["O", 0.9213, 0.3019, 0.6512], ["O", 0.0757, 0.1101, 0.6911], ["Sc", 0.6699, 0.1525, 0.775], ["O", 0.018, 0.7583, 0.6646], ["O", 0.1186, 0.7554, 0.7389], ["O", 0.023, 0.7739, 0.9308], ["O", 0.9684, 0.9772, 0.5038], ["O", 0.88, 0.3781, 0.4747], ["O", 0.2339, 0.9056, 0.6768], ["O", 0.6324, 0.1115, 0.9822], ["O", 0.0743, 0.4534, 0.5877], ["Sc", 0.0655, 0.1633, 0.7579], ["O", 0.2469, 0.0229, 0.5727], ["Sc", 0.0526, 0.9154, 0.7028], ["O", 0.3778, 0.8846, 0.4787], ["Sc", 0.5903, 0.4472, 0.7712], ["O", 0.7896, 0.4848, 0.9551], ["O", 0.2262, 0.9125, 0.8562], ["O", 0.7174, 0.1584, 0.6608], ["O", 0.7372, 0.1904, 0.4965], ["O", 0.5691, 0.3648, 0.6547], ["Sc", 0.4115, 0.9654, 0.553], ["Sc", 0.5767, 0.196, 0.8707], ["Sc", 0.3351, 0.5525, 0.838], ["O", 0.5792, 0.5061, 0.8974], ["O", 0.9998, 0.5549, 0.7824], ["O", 0.5768, 0.5674, 0.7125], ["O", 0.5407, 0.0285, 0.506], ["O", 0.7514, 0.2696, 0.8831], ["O", 0.2794, 0.9943, 0.9391], ["O", 0.9533, 0.2611, 0.813], ["Sc", 0.0987, 0.6268, 0.5547], ["O", 0.0228, 0.5582, 0.4996], ["O", 0.1204, 0.1246, 0.9842], ["Sc", 0.8627, 0.8388, 0.5252], ["O", 0.4098, 0.1109, 0.8477], ["Sc", 0.907, 0.9348, 0.802], ["O", 0.8312, 0.5093, 0.7022], ["Sc", 0.7516, 0.7026, 0.8108], ["Sc", 0.573, 0.4266, 0.5808], ["O", 0.9218, 0.7688, 0.8385], ["O", 0.6126, 0.6315, 0.9822], ["O", 0.0995, 0.5508, 0.6928]]}, "structure_after_r2scan": {"lattice_angstrom": [[10.88, 0.0, 0.0], [0.0, 10.88, 0.0], [0.0, 0.0, 29.781]], "sites_fractional": [["Si", 0.0239, 0.0245, 0.4558], ["Si", 0.2232, 0.2411, 0.4677], ["Si", 0.9756, 0.4857, 0.4563], ["Si", 0.2832, 0.7648, 0.4653], ["Si", 0.487, 0.9812, 0.4573], ["Si", 0.7825, 0.2718, 0.4554], ["Si", 0.5356, 0.5323, 0.4658], ["Si", 0.742, 0.7406, 0.4536], ["Si", 0.1256, 0.3763, 0.415], ["Si", 0.3714, 0.1317, 0.4183], ["Si", 0.1335, 0.8707, 0.417], ["Si", 0.385, 0.6261, 0.4166], ["Si", 0.6274, 0.3797, 0.4166], ["Si", 0.8841, 0.1302, 0.4093], ["Si", 0.6258, 0.8761, 0.4099], ["Si", 0.8731, 0.6241, 0.4084], ["Si", 0.0074, 0.2548, 0.3645], ["Si", 0.2524, 0.002, 0.3684], ["Si", 0.0042, 0.7521, 0.3669], ["Si", 0.2535, 0.5022, 0.3689], ["Si", 0.5, 0.2526, 0.3693], ["Si", 0.7525, 0.0032, 0.3657], ["Si", 0.4999, 0.7496, 0.3655], ["Si", 0.7468, 0.4983, 0.365], ["Si", 0.125, 0.125, 0.3197], ["Si", 0.375, 0.375, 0.3197], ["Si", 0.125, 0.625, 0.3197], ["Si", 0.375, 0.875, 0.3197], ["Si", 0.625, 0.125, 0.3197], ["Si", 0.875, 0.375, 0.3197], ["Si", 0.625, 0.625, 0.3197], ["Si", 0.875, 0.875, 0.3197], ["Si", 0.0, 0.0, 0.274], ["Si", 0.25, 0.25, 0.274], ["Si", 0.0, 0.5, 0.274], ["Si", 0.25, 0.75, 0.274], ["Si", 0.5, 0.0, 0.274], ["Si", 0.75, 0.25, 0.274], ["Si", 0.5, 0.5, 0.274], ["Si", 0.75, 0.75, 0.274], ["Si", 0.125, 0.375, 0.2283], ["Si", 0.375, 0.125, 0.2283], ["Si", 0.125, 0.875, 0.2283], ["Si", 0.375, 0.625, 0.2283], ["Si", 0.625, 0.375, 0.2283], ["Si", 0.875, 0.125, 0.2283], ["Si", 0.625, 0.875, 0.2283], ["Si", 0.875, 0.625, 0.2283], ["Si", 0.0, 0.25, 0.1827], ["Si", 0.25, 0.0, 0.1827], ["Si", 0.0, 0.75, 0.1827], ["Si", 0.25, 0.5, 0.1827], ["Si", 0.5, 0.25, 0.1827], ["Si", 0.75, 0.0, 0.1827], ["Si", 0.5, 0.75, 0.1827], ["Si", 0.75, 0.5, 0.1827], ["Si", 0.125, 0.125, 0.137], ["Si", 0.375, 0.375, 0.137], ["Si", 0.125, 0.625, 0.137], ["Si", 0.375, 0.875, 0.137], ["Si", 0.625, 0.125, 0.137], ["Si", 0.875, 0.375, 0.137], ["Si", 0.625, 0.625, 0.137], ["Si", 0.875, 0.875, 0.137], ["Si", 0.0039, 0.9927, 0.0872], ["Si", 0.2519, 0.2498, 0.0888], ["Si", 0.9936, 0.5029, 0.0906], ["Si", 0.2497, 0.7516, 0.0891], ["Si", 0.495, 0.0036, 0.0896], ["Si", 0.7514, 0.25, 0.0892], ["Si", 0.4992, 0.4941, 0.09], ["Si", 0.7467, 0.7546, 0.0933], ["Si", 0.1126, 0.3702, 0.0458], ["Si", 0.3773, 0.1281, 0.0384], ["Si", 0.1369, 0.8722, 0.0358], ["Si", 0.3709, 0.6191, 0.0449], ["Si", 0.6203, 0.3686, 0.0412], ["Si", 0.8723, 0.1179, 0.0431], ["Si", 0.6238, 0.8764, 0.0467], ["Si", 0.8555, 0.6243, 0.0465], ["Si", 0.0115, 0.224, 0.997], ["Si", 0.2344, 0.0281, 0.9907], ["Si", 0.0453, 0.7341, 0.9816], ["Si", 0.2241, 0.5073, 0.0021], ["Si", 0.5326, 0.219, 0.992], ["Si", 0.7337, 0.0057, 0.9972], ["Si", 0.5118, 0.7368, 0.0038], ["Si", 0.7161, 0.5246, 0.9999], ["O", 0.2611, 0.4357, 0.7893], ["O", 0.2071, 0.194, 0.8002], ["O", 0.7536, 0.7572, 0.6558], ["O", 0.4996, 0.5072, 0.5187], ["O", 0.7964, 0.028, 0.7596], ["O", 0.8771, 0.9549, 0.678], ["Sc", 0.7505, 0.3349, 0.6743], ["O", 0.1691, 0.4942, 0.8695], ["O", 0.4783, 0.8416, 0.8683], ["O", 0.4622, 0.7992, 0.9574], ["Sc", 0.2158, 0.0694, 0.6383], ["O", 0.3928, 0.4532, 0.5949], ["O", 0.2113, 0.6795, 0.8168], ["O", 0.4559, 0.8045, 0.5742], ["O", 0.2603, 0.3576, 0.6589], ["O", 0.9139, 0.7075, 0.0049], ["O", 0.0233, 0.9848, 0.61], ["Sc", 0.9171, 0.1978, 0.8785], ["O", 0.5527, 0.0128, 0.5972], ["Sc", 0.0709, 0.0847, 0.5557], ["O", 0.6443, 0.067, 0.835], ["O", 0.0421, 0.3361, 0.7372], ["O", 0.5895, 0.2429, 0.5749], ["O", 0.8548, 0.7809, 0.7526], ["Sc", 0.1174, 0.3587, 0.8232], ["O", 0.1213, 0.6012, 0.9777], ["O", 0.3738, 0.866, 0.7657], ["Sc", 0.8694, 0.8553, 0.902], ["O", 0.389, 0.3724, 0.8613], ["Sc", 0.0392, 0.6222, 0.8482], ["O", 0.7332, 0.3167, 0.7427], ["Sc", 0.0874, 0.4096, 0.9216], ["O", 0.1242, 0.2117, 0.6028], ["O", 0.7923, 0.9396, 0.9537], ["Sc", 0.206, 0.8503, 0.7926], ["Sc", 0.4133, 0.4448, 0.6805], ["O", 0.9629, 0.739, 0.5667], ["O", 0.2554, 0.6968, 0.5137], ["O", 0.6249, 0.8141, 0.7782], ["O", 0.5687, 0.6224, 0.6095], ["Sc", 0.087, 0.3775, 0.6735], ["O", 0.4835, 0.5901, 0.7958], ["Sc", 0.2424, 0.1018, 0.87], ["O", 0.4999, 0.2706, 0.9411], ["O", 0.2389, 0.6575, 0.6032], ["O", 0.7611, 0.4466, 0.6088], ["Sc", 0.8813, 0.4101, 0.7684], ["O", 0.8834, 0.1714, 0.5748], ["Sc", 0.5487, 0.1705, 0.6358], ["Sc", 0.6944, 0.5865, 0.6566], ["Sc", 0.2348, 0.3548, 0.5843], ["O", 0.3371, 0.6222, 0.7078], ["O", 0.2491, 0.2963, 0.5175], ["Sc", 0.2066, 0.7083, 0.6656], ["O", 0.7539, 0.5203, 0.805], ["O", 0.3753, 0.6333, 0.9001], ["Sc", 0.762, 0.4591, 0.8914], ["O", 0.0636, 0.9762, 0.7719], ["Sc", 0.7324, 0.8874, 0.718], ["O", 0.1122, 0.2507, 0.8813], ["Sc", 0.6869, 0.1017, 0.5496], ["Sc", 0.9543, 0.6533, 0.7157], ["Sc", 0.3986, 0.6319, 0.5675], ["Sc", 0.5071, 0.9534, 0.8151], ["Sc", 0.4277, 0.437, 0.9203], ["O", 0.2646, 0.4269, 0.9575], ["O", 0.3857, 0.107, 0.6622], ["Sc", 0.9019, 0.838, 0.622], ["O", 0.7603, 0.8982, 0.5741], ["Sc", 0.5619, 0.6973, 0.9067], ["O", 0.5726, 0.2949, 0.811], ["Sc", 0.9116, 0.3553, 0.5852], ["Sc", 0.4873, 0.7069, 0.7438], ["Sc", 0.1925, 0.578, 0.754], ["Sc", 0.3828, 0.2819, 0.7967], ["Sc", 0.6007, 0.8324, 0.6148], ["O", 0.727, 0.7372, 0.8785], ["O", 0.9648, 0.2768, 0.9484], ["O", 0.5165, 0.0692, 0.7534], ["O", 0.6405, 0.6382, 0.472], ["Sc", 0.914, 0.1157, 0.6432], ["O", 0.1192, 0.1282, 0.4801], ["O", 0.4486, 0.3611, 0.7389], ["O", 0.9121, 0.0159, 0.8653], ["O", 0.9473, 0.4828, 0.8807], ["Sc", 0.414, 0.9726, 0.708], ["O", 0.548, 0.8625, 0.686], ["Sc", 0.3312, 0.832, 0.9048], ["O", 0.9247, 0.3043, 0.6504], ["O", 0.078, 0.107, 0.6914], ["Sc", 0.6664, 0.156, 0.7743], ["O", 0.0207, 0.7583, 0.6637], ["O", 0.1216, 0.7556, 0.7395], ["O", 0.0231, 0.7749, 0.9295], ["O", 0.9687, 0.9745, 0.5046], ["O", 0.8795, 0.3774, 0.4761], ["O", 0.2358, 0.9049, 0.6768], ["O", 0.633, 0.1102, 0.9806], ["O", 0.0737, 0.454, 0.5873], ["Sc", 0.0637, 0.1656, 0.7582], ["O", 0.2497, 0.0239, 0.5719], ["Sc", 0.0556, 0.9165, 0.7035], ["O", 0.3783, 0.8833, 0.4795], ["Sc", 0.5938, 0.451, 0.7692], ["O", 0.7892, 0.4837, 0.9559], ["O", 0.2286, 0.926, 0.8542], ["O", 0.7232, 0.1576, 0.6592], ["O", 0.7348, 0.1924, 0.497], ["O", 0.5686, 0.3629, 0.6533], ["Sc", 0.4132, 0.9649, 0.5521], ["Sc", 0.5743, 0.2082, 0.8708], ["Sc", 0.34, 0.5534, 0.8397], ["O", 0.5862, 0.5143, 0.8976], ["O", 0.0163, 0.5406, 0.7867], ["O", 0.5857, 0.5711, 0.7121], ["O", 0.5436, 0.0258, 0.5059], ["O", 0.7512, 0.2764, 0.8832], ["O", 0.2772, 0.9974, 0.9385], ["O", 0.9488, 0.2595, 0.8108], ["Sc", 0.1023, 0.6266, 0.5541], ["O", 0.0289, 0.5568, 0.4993], ["O", 0.1214, 0.1265, 0.9836], ["Sc", 0.864, 0.8349, 0.5246], ["O", 0.4102, 0.119, 0.8471], ["Sc", 0.905, 0.9388, 0.8025], ["O", 0.8399, 0.5111, 0.7031], ["Sc", 0.752, 0.7045, 0.811], ["Sc", 0.5736, 0.4251, 0.5817], ["O", 0.9274, 0.7744, 0.8368], ["O", 0.6117, 0.6328, 0.9819], ["O", 0.1054, 0.552, 0.6936]]}, "definitions": "The barrier for holes is the channel's valence edge less the insulator's, and that for electrons is the insulator's conduction edge less the channel's. By our own rule, the glass's valence edge passes over one filled level for every 20 anions, which in oxides usually puts it 0.2 to 0.7 eV under the highest, and with nitrogen can put it further. Its conduction edge passes over up to as many empty levels that are spread over fewer than ten atoms.", "run_times": ["r²SCAN and HSE06 on the channel's crystal in our DFT code (8 atoms): 26 s on 16 vCPUs (Intel Xeon).", "melt, quench and vibrations of the glass with PET-MAD, 6 runs (105 atoms): 959 to 2,937 s each on 4 vCPUs (AMD EPYC, Intel Xeon).", "r²SCAN relaxation of the glass in our DFT code, 6 runs (105 atoms): 75 to 466 s each on 16 vCPUs (AMD EPYC, Intel Xeon).", "levels of the glass in our DFT code, once with HSE06 and twice with dielectric-dependent PBE0, 6 runs (105 atoms): 253 to 497 s each on 16 vCPUs (AMD EPYC).", "melt and quench of the insulator on the channel with PET-MAD, 4 runs (219 atoms): 608 to 1,279 s each on 16 vCPUs (AMD EPYC, Intel Xeon).", "r²SCAN dynamics of the stack in our DFT code, 156 runs (219 atoms): 483 to 2,790 s each on 16 vCPUs (AMD EPYC, Intel Xeon).", "r²SCAN relaxation of the stack in our DFT code, 8 runs (219 atoms): 92 to 336 s each on 16 vCPUs (AMD EPYC)."]}